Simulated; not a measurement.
{"formula": "Ca2RhIrGe2", "space_group": "Ibam", "property": "Bader charges", "method": {"name": "r²SCAN, with Bader's analysis of the density", "program": "our DFT code", "known_error": "In our tests on over 100 crystals, our DFT code's and VASP's mean charges of an element differed by 0.01 e in the median, and by about 0.3 e at most, in perchlorates, where our DFT code's match a calculation with all the electrons."}, "notes": ["A Bader charge is not an oxidation state: in a salt it's usually smaller, and in an alloy it also counts how the atoms share the space.", "Our own script averages the atoms' charges, and gives any maximum of the density on a bond between two like atoms of a non-metal or metalloid to those atoms.", "Electrons between the atoms, as in an electride, count as an atom's unless the density has a maximum there.", "The values leave out spin–orbit coupling."], "structure": {"cell": {"a": 5.923, "b": 13.826, "c": 5.921}, "sites": [["Ca", "8j", 0.2474, 0.1615, 0], ["Rh", "4a", 0, 0, 0.25], ["Ir", "4b", 0.5, 0, 0.25], ["Ge", "8j", 0.2479, 0.4, 0]], "relaxed_in": "r²SCAN", "starting_structure": "a calculated one from the Alexandria database"}, "values": {"mean_charges_e": {"Ca": 1.34, "Rh": -0.67, "Ir": -1.0, "Ge": -0.5}, "mean_basin_volumes_Å3": {"Ca": 14.8, "Rh": 19.0, "Ir": 21.4, "Ge": 25.6}}, "ground_state": {"method": "r²SCAN", "program": "our DFT code", "energy_above_hull_meV_per_atom": 31, "magnetic_order": "none"}, "run_times": {"this_property": ["Our DFT code, r²SCAN single point with Bader charges (12 atoms, 432 k-points): 16 s on 16 vCPUs (AMD EPYC)."]}}